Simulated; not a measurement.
{"formula": "AgCd2GaSe4", "space_group": "I-42m", "property": "point defect", "of": {"defect": "Si on Ga's site"}, "method": {"name": "r²SCAN+rVV10 supercell at one k-point, searched from several starting structures in PBEsol, corrected for its size, and set against HSE06's band edges", "program": "VASP 6.6.1, with our DFT code for the band edges and the permittivity, and pydefect 0.10.1 for the correction", "known_error": "Twenty donors' levels were 0.15 eV from measured ones on average, but the seven deeper than 0.1 eV were 0.4 off and the worst 1.4; formation energies were 0.5 eV off for Schottky and Frenkel pairs, nearly all in halides, and a like calculation of neutral oxygen vacancies was 0.8 eV off."}, "notes": ["Charges from +1 to −1 were calculated, in a supercell of 48 atoms whose images lie 11.2 Å apart. There, at one mean-value k-point, away from Γ, VASP relaxed twelve defect structures with PBEsol, and then, with r²SCAN+rVV10, the best at each charge that the defect held. A relaxation stops, often at its first step in the second functional, once it is predicted to gain under 4 meV more in the first or 8 meV in the second, and that gain is counted. One that runs out of steps may have up to 50 meV left. The size correction (after Kumagai and Oba) uses a static permittivity of 10.1 to 10.2 by axis.", "Only the nearest neighbours are listed, so longer bonds may be left out.", "The remaining notes are on the crystal's structure and ground state.", "r²SCAN+rVV10 puts Cu's and Ag's filled d levels too high, so such a compound's gap is typically 0.6 to 1.1 eV too narrow, and can close."], "caution": "Some of these results are doubtful; see the notes after them.", "structure": {"cell": {"a": 6.053, "c": 11.533}, "sites": [["Ag", "2a", 0, 0, 0], ["Cd", "4d", 0, 0.5, 0.25], ["Ga", "2b", 0, 0, 0.5], ["Se", "8i", 0.2334, 0.2334, 0.383]], "relaxed_in": "r²SCAN+rVV10", "starting_structure": "a calculated one from the Alexandria database"}, "values": {"host_band_gap_eV": 1.44, "stable_charges": [1, 0], "transition_levels": [{"charges": "+1/0", "above_valence_band_eV": 1.43, "below_conduction_band_eV": 0.01, "kind": "shallow donor"}], "formation_energy_with_fermi_level_at_valence_band_top_eV": {"+1": -0.41, "0": 1.02}, "formation_energy_with_fermi_level_in_mid_gap_eV": 0.31, "growth_for_these_energies": {"favours_the_defect": "most", "chemical_potentials_from_elements_at_0_K_eV": {"Si": -0.82, "Ga": -1.18}, "in_equilibrium_with": ["elemental Ag", "solid CdSe from the Materials Project", "solid AgGaSe₂ from the Materials Project", "solid Ag₈SiSe₆ from Alexandria", "solid CdGa₂Se₄ from the Materials Project"]}}, "ground_state": {"method": "r²SCAN+rVV10", "program": "our DFT code", "energy_above_hull_meV_per_atom": 2, "magnetic_order": "none"}, "notes_on_the_results": {"notes": ["Aligned by the mean electrostatic potential, HSE06's valence-band top lies 0.33 eV below r²SCAN+rVV10's, and its conduction-band bottom 0.26 eV above r²SCAN+rVV10's, whose gap is 0.85 eV with the supercell's settings. Unless it is said below, a deep level stays put while those edges move, so its depth changes by that edge's shift.", "The level (+1/0) is shallow: no deeper state of its electron was found by a search that began in PBEsol, and a hydrogen-like model with a calculated band mass of 0.11 free-electron masses binds it by roughly 0.015 eV.", "At a charge of +1, it has 4 Se at 2.29 Å, where Ga had 4 Se at 2.41 Å.", "These energies put the crystal 2 meV per atom above its competing phases of other formulas, which is within the functional's error, so it is taken as level with them, which narrows the chemical potentials' range or fixes them.", "With the Fermi level at the valence-band top, the formation energy is 3.62 eV at a charge of −1. By these runs that charge is never stable, and in a larger cell the defect may not keep it.", "With the Fermi level less than 0.41 eV above the valence-band top its energy is below zero, so it would form until it had pushed the Fermi level back."]}, "run_times": {"this_property": ["Our DFT code, r²SCAN single point, 2 runs (8 atoms): 9 s (75 k-points) and 14 s (200 k-points) on 4 vCPUs (AMD EPYC).", "Our DFT code, r²SCAN single point with band energies, 3 runs (8 atoms, 5×5×5 k-mesh): from 10 s (bands at 3 k-points) to 25 s (bands at 70 k-points) on 4 vCPUs (AMD EPYC), summing to 47 s.", "Our DFT code, HSE06 single point with band energies (8 atoms, 75 k-points, bands at 1 k-point): 47 s on 16 vCPUs (AMD EPYC).", "Our DFT code, r²SCAN DFPT Γ-point phonons, permittivity and Born charges with their ground state (8 atoms, 5×5×5 k-mesh, further k-points of its own for the field's response): 67 s on 16 vCPUs (AMD EPYC).", "pydefect, finite-size charge corrections, 11 runs: 2 to 3 s each on 4 vCPUs (AMD EPYC), summing to 24 s.", "Its runs, timed or not, include those on the perfect crystal, and any on an element, but not those behind its hull of competing phases."]}}